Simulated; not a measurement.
{"formula": "Y2MnO4(AsO4)", "space_group": "I-4m2", "property": "band gap", "method": {"name": "HSE06, without phonons or spin–orbit coupling", "program": "dft", "known_error": "In our tests on 44 magnetic insulators of 3d metals, HSE06 missed the measured gap, mostly an edge of absorption, by 0.7 eV on average, and was usually too wide."}, "notes": ["Whether the gap is direct is judged in the zone of the magnetic cell, which is twice as large as the crystal's primitive cell and folds its bands.", "Excitations within a partly filled d shell can absorb light far below this gap.", "The remaining notes are on the crystal's structure and ground state.", "r²SCAN+U can choose the wrong magnetic order, or give one to a crystal that really has none."], "values": {"band_gap_eV": 3.29, "gap_type": "indirect, but nearly direct", "least_direct_gap_eV": 3.31, "sizes_of_the_largest_moments_within_atomic_spheres_μB": {"Mn": 1.55}}, "structure": {"cell": {"a": 7.086, "c": 6.256}, "sites": [["Y", "2a", 0, 0, 0], ["Y", "2c", 0, 0.5, 0.25], ["Mn", "2b", 0, 0, 0.5], ["As", "2d", 0, 0.5, 0.75], ["O", "8i", 0.1812, 0, 0.6748], ["O", "8i", 0.3189, 0, 0.0749]], "relaxed_in": "r²SCAN+U (U = 1.7 eV on Mn)", "starting_structure": "a calculated one, made by putting other elements into a structure from the Materials Project or the Crystallography Open Database and relaxing it with the learned potential PET-OMat"}, "ground_state": {"method": "r²SCAN+U", "program": "dft", "energy_above_hull_meV_per_atom": 67, "band_gap_eV": 1.88, "magnetic_order": "antiferromagnetic"}, "run_times": {"this_property": ["HSE06 single point with band energies (24 atoms, 30 k-points, bands at 5 k-points, spin-polarised): 86 s on 16 vCPUs (AMD EPYC)."]}}